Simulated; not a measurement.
{"formula": "PtSnSe", "space_group": "Pca2_1", "property": "point defect", "of": {"defect": "Pt vacancy"}, "method": {"name": "HSE06 supercell at one k-point, with the atoms held where r²SCAN left them after a search in PBEsol, and corrected for its size", "program": "VASP 6.6.1, with our DFT code for the band gap and the permittivities, and pydefect 0.10.1 for the correction", "known_error": "This sort of defect wasn't checked systematically, but donors' levels deeper than 0.1 eV were 0.3 eV from measured ones on average, and anion vacancies' 0.5 eV."}, "notes": ["Charges from +2 to −4 were calculated, in a supercell of 48 atoms whose images lie 10.9 Å apart. There, at one mean-value k-point, away from Γ, VASP relaxed 21 defect structures with PBEsol, and then, with r²SCAN, the best at each charge that the defect held. A relaxation stops, often at its first step in the second functional, once it is predicted to gain under 4 meV more in the first or 8 meV in the second, and that gain is counted. One that runs out of steps may have up to 50 meV left. The size correction (after Kumagai and Oba) uses a static permittivity of 25 to 29 by axis."], "caution": "Some of these results are doubtful; see the notes after them.", "values": {"host_band_gap_eV": 0.64, "further_charges_may_be_stable": true}, "structure": {"cell": {"a": 6.319, "b": 6.335, "c": 6.297}, "sites": [["Pt", "4a", 0.0009, 0.2457, 0], ["Sn", "4a", 0.1207, 0.6276, 0.1201], ["Se", "4a", 0.1223, 0.1286, 0.3783]], "relaxed_in": "r²SCAN", "starting_structure": "a calculated one from the Materials Cloud three-dimensional crystals database, as copied in the data set Massive Atomic Diversity"}, "ground_state": {"method": "r²SCAN", "program": "our DFT code", "energy_above_hull_meV_per_atom": 0, "magnetic_order": "none"}, "notes_on_the_results": {"notes": ["VASP then ran HSE06 on five of the defect's structures and on the perfect cell, with the atoms held. Those are the states that were stable in r²SCAN or might become so, and the hybrid hasn't tested any other charge. The valence-band top is the perfect cell's highest level, moved by r²SCAN's step from its k-point to the true top, and the gap of 0.6 eV is HSE06's by our DFT code. These values leave out spin–orbit coupling, which hardly changes the ground state's gap.", "As the Fermi level rises through the gap, the defect's charge goes from +2 to 0. (+2/0) lies 0.13 eV above the valence-band top and 0.51 eV below the conduction-band bottom. It takes more than one electron at once (negative U), and there the charge +1 lies 0.10 eV higher. No negative state was found to be stable in the gap (though the crossing (0/−1) lies only 0.01 eV inside the conduction band).", "Counting from the valence-band top, the study from r²SCAN's energies, in the same gap, has (+2/0) at 0.06 eV. Not all of that study's levels are settled.", "At a charge of 0, its 3 nearest Se (at first 2.61 Å away) move by under 0.05 Å on average, and its 3 nearest Sn (at first 2.64 Å away) move about 0.05 Å outwards. At a charge of +2, its 3 nearest Se (at first 2.61 Å away) move about 0.05 Å inwards, and its 3 nearest Sn (at first 2.64 Å away) move about 0.4 Å outwards.", "That near the valence-band top, and at so high a charge, (+2/0) may not lie in the gap at all, given the error of the correction for the cell's size.", "The study in r²SCAN has these doubts, which the hybrid hasn't tested. Two or more of the vacancy's holes can bond the anions around it in many ways, and the search began from few of those. In our tests on cations' vacancies a wider one lowered some states by over 1 eV, and changed the stable charges of 25 of 38, mostly by adding a positive one low in the gap. So at the charges that hold that many holes the energy may be too high, and a stable charge or a level may be missing or wrong.", "The remaining notes are on the crystal's structure and ground state.", "In r²SCAN, a gap as narrow as this crystal's is often half the real one, or less."]}, "run_times": {"this_property": ["Our DFT code, r²SCAN single point (12 atoms, 36 k-points): 12 s on 4 vCPUs (AMD EPYC).", "Our DFT code, HSE06 single point with band energies, 2 runs (12 atoms, 54 k-points): 1.8 min (bands at 1 k-point) and 2.9 min (bands at 6 k-points) on 16 vCPUs (AMD EPYC).", "Our DFT code, HSE06 single point (12 atoms, 54 k-points): 75 s on 16 vCPUs (AMD EPYC).", "Our DFT code, r²SCAN single point with band energies (12 atoms, 5×5×5 k-mesh, bands at 4 k-points): 19 s on 4 vCPUs (AMD EPYC).", "Our DFT code, r²SCAN DFPT Γ-point phonons, permittivity and Born charges with their ground state (12 atoms, 150 k-points, 576-point k-mesh for the density and further k-points of its own for the field's response): 5.6 min on 16 vCPUs (AMD EPYC).", "pydefect, finite-size charge corrections, 28 runs: 2 s each on 4 vCPUs, summing to 56 s.", "Its runs, timed or not, include those on the perfect crystal, and the semilocal search for the defect's structures."]}}